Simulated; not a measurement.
{"formula": "Ti3As2", "space_group": "Pnma", "property": "relaxed structure and formation energy", "method": {"name": "r²SCAN", "program": "dft", "known_error": "On compounds other than oxides and halides in our tests, it missed measured formation enthalpies by 0.06 eV per atom and volumes by 1.6% on average. Its competing phases and elements may have used any of our builds. Put on one zero, their energies agreed within 0.13 meV per atom in nine of ten, but about one magnetic run in fifty ended in another state."}, "notes": ["A learned potential took the relaxation's first steps, and DFT finished it. No distortion of lower symmetry was looked for, except any that an order of spins or orbitals brings, so the crystal may be unstable against one.", "The hull is built from a list of measured and predicted phases of these elements, in the same method. Most of those were relaxed by a learned potential and then loosely by DFT, which in a few left the potential's cell as it was.", "In our tests the cohesive energies of 22 transition metals missed by 0.4 eV per atom on average, and a compound carries its elements' errors in proportion.", "The states at the Fermi level are averaged over about 0.1 eV.", "A label such as Ti1 counts that element's sites, in the structure's order.", "The formation energy is relative to ω-Ti (lower in r²SCAN than its usual form) and black As (not its usual form).", "Our list of phases has no other structure of this formula, so none was compared."], "caution": "Some of these results are doubtful; see the notes after them.", "values": {"formation_energy_eV_per_atom": -1.021, "energy_above_hull_meV_per_atom": 0, "cohesive_energy_eV_per_atom": 4.98, "band_gap_eV": 0.0, "states_at_fermi_level_per_eV_per_atom": 0.48, "unenhanced_sommerfeld_coefficient_mJ_per_K2_per_mol_of_atoms": 1.14, "density_g_per_cm3": 5.89, "volume_Å3_per_atom": 16.55, "magnetic_order": "antiferromagnetic", "kind_of_order_is_decided_in_this_method": true, "net_moment_μB_per_formula_unit": 0.0, "dimensions_of_bonding": 3, "is_polar": false, "nearest_neighbours_Å": {"Ti–As": 2.54}, "neighbours": {"Ti1": "5 As (2 at 2.58 and 3 at 2.61 Å) and 8 Ti at 3.04 to 3.39 Å", "Ti2": "5 As at 2.57 to 2.90 Å and 7 Ti at 2.87 to 3.39 Å", "Ti3": "5 As (1 at 2.54, 2 at 2.56 and 2 at 2.59 Å) and 7 Ti at 2.87 to 3.40 Å", "As1": "8 Ti at 2.59 to 2.90 Å", "As2": "7 Ti at 2.54 to 2.65 Å"}, "lowest_mixture_of_other_formulas": [{"formula": "Ti12As7", "space_group": "P-6", "share_of_atoms": 0.76, "formation_energy_eV_per_atom": -0.997, "structure_is_from": "our own calculations"}, {"formula": "TiAs", "space_group": "P6_3/mmc", "share_of_atoms": 0.24, "formation_energy_eV_per_atom": -1.06, "structure_is_from": "the Materials Project"}], "energy_above_that_mixture_meV_per_atom": -9}, "structure": {"cell": {"a": 9.936, "b": 3.564, "c": 9.349}, "sites": [["Ti", "4c", 0.042, 0.25, 0.1239], ["Ti", "4c", 0.2156, 0.25, 0.7944], ["Ti", "4c", 0.3709, 0.25, 0.0713], ["As", "4c", 0.3062, 0.25, 0.4997], ["As", "4c", 0.4731, 0.25, 0.8226]], "relaxed_in": "r²SCAN", "before_relaxation": {"source": "a calculated one from the Alexandria database", "space_group": "Pnma", "cell": {"a": 9.976, "b": 3.567, "c": 9.395}, "sites": [["Ti", "4c", 0.042, 0.25, 0.1232], ["Ti", "4c", 0.2141, 0.25, 0.7939], ["Ti", "4c", 0.3721, 0.25, 0.0719], ["As", "4c", 0.3052, 0.25, 0.4996], ["As", "4c", 0.4712, 0.25, 0.8222]]}}, "notes_on_the_results": {"notes": ["Through its 5 As, Ti1 shares edges with 11 Ti, and corners with 11 Ti (Ti–As–Ti 130 to 147°). Through its 5 As, Ti2 shares a face with 1 Ti, edges with 7 Ti, and corners with 16 Ti (Ti–As–Ti 85 to 150°). Through its 5 As, Ti3 shares a face with 1 Ti, edges with 8 Ti, and corners with 13 Ti (Ti–As–Ti 127 to 143°).", "The relaxed crystal is itself among the listed phases, one built by analogy with a form of Hf₃As₂.", "Only some starts reach its moments, and DFT often gives such a metal moments that the real one lacks, so this one's may not be real."]}, "run_times": {"relaxation_and_ground_state": ["The learned potential PET-MAD, first guess at the structure, which DFT may not use (20 atoms): 11 s on 4 vCPUs (AMD EPYC).", "r²SCAN single point, 2 runs (20 atoms): 34 s (96 k-points, light settings) and 36 s (32 k-points, spin-polarised) on 4 vCPUs.", "r²SCAN single point, 18 runs (spin-polarised): from 12 s (20 atoms, 96 k-points, light settings) to 2.4 min (20 atoms, 264 k-points) on 16 vCPUs (AMD EPYC), summing to 15 min.", "r²SCAN relaxation (20 atoms, 126 k-points, spin-polarised, 5 steps): 67 s on 16 vCPUs (AMD EPYC).", "r²SCAN single point with band energies (20 atoms, 264 k-points, bands at 218 k-points, spin-polarised): 78 s on 16 vCPUs (AMD EPYC).", "Together these used 4.6 vCPU-hours."]}}